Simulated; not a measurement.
{"formula": "CaSn4Te5", "space_group": "Immm", "property": "Seebeck coefficient against doping and temperature", "of": {"carriers": "holes"}, "method": {"name": "Boltzmann equation at a constant relaxation time, on r²SCAN's bands with spin–orbit coupling and without rVV10", "program": "The DFT code and BoltzTraP2 26.3.1", "known_error": "In our tests on 18 doped crystals with gaps under 1 eV in r²SCAN, it missed 76 measured coefficients by 24 μV/K in the median, and nine in ten by under 100. Our checks add no k-points between the lines that a note describes, so a value can occasionally be off by several times what they show, above all where many bands cross near an edge, as in a supercell."}, "notes": ["The undoped values hang on the gap, and the coefficient above all on the assumption that electrons and holes have the same relaxation time. At 300 K they hold only for a perfect crystal, since a real one's defects can outnumber so few carriers.", "Each mass is that of one parabolic band with as many holes and the same conductivity or Seebeck coefficient. Those are of the holes alone, and count the undoped crystal's own among them.", "The values without an axis are for grains of all orientations side by side.", "While one sign of carrier conducts, the coefficient depends on how the relaxation time changes with energy, and not on its length. The second set of values has scattering in proportion to the density of states, which in doped crystals missed measurements by more, nearly always falling short, and sometimes had the wrong sign.", "Doping only moves the Fermi level in the static crystal's bands, which is crude at 10²¹ per cm³. Phonon drag and polarons are left out, and whether the crystal can be so doped or so heated isn't calculated.", "The remaining notes are on the crystal's structure and ground state.", "The ground state's two gaps alone don't show whether spin–orbit coupling has inverted the bands.", "With spin–orbit coupling a gap in r²SCAN+rVV10 is usually too narrow, unless the bands are inverted, so it needn't be nearer the real one than the gap without."], "caution": "Some of these results are doubtful; see the notes after them.", "values": {"net_doping_per_cm3": [1e+18, 1e+19, 1e+20, 1e+21], "seebeck_coefficient_microvolt_per_K": {"300 K": [228, 94, 88, 26], "600 K": [248, 218, 152, 59], "900 K": [78, 240, 205, 89]}, "seebeck_coefficient_with_scattering_by_density_of_states_microvolt_per_K": {"300 K": [162, 28, -22, 9], "600 K": [213, 87, -12, 3], "900 K": [141, 132, 23, -1]}, "seebeck_coefficient_by_axis_microvolt_per_K": {"a": {"300 K": [231, 100, 77, 14], "600 K": [287, 222, 135, 44], "900 K": [148, 256, 185, 77]}, "b": {"300 K": [226, 89, 106, 32], "600 K": [207, 215, 172, 63], "900 K": [22, 223, 222, 90]}, "c": {"300 K": [228, 96, 74, 30], "600 K": [271, 217, 140, 74], "900 K": [106, 249, 203, 117]}}, "conductivity_over_relaxation_time_1e18_per_ohm_m_s": {"300 K": [0.34, 2.6, 17, 90], "600 K": [0.36, 2.2, 15, 85], "900 K": [1.4, 2.1, 13, 79]}, "conductivity_over_relaxation_time_by_axis_1e18_per_ohm_m_s": {"a": {"300 K": [0.41, 3.2, 24, 84], "600 K": [0.43, 2.7, 19, 80], "900 K": [1.5, 2.5, 15, 75]}, "b": {"300 K": [0.48, 3.6, 19, 150], "600 K": [0.5, 2.9, 20, 140], "900 K": [2.1, 3.0, 18, 130]}, "c": {"300 K": [0.15, 1.1, 7.8, 33], "600 K": [0.15, 0.94, 6.4, 33], "900 K": [0.54, 0.88, 5.4, 33]}}, "undoped_seebeck_coefficient_microvolt_per_K": {"300 K": 113, "600 K": 62, "900 K": 44}, "undoped_seebeck_coefficient_with_scattering_by_density_of_states_microvolt_per_K": {"300 K": 289, "600 K": 197, "900 K": 136}, "undoped_seebeck_coefficient_by_axis_microvolt_per_K": {"a": {"300 K": 186, "600 K": 155, "900 K": 120}, "b": {"300 K": 49, "600 K": -19, "900 K": -15}, "c": {"300 K": 152, "600 K": 120, "900 K": 73}}, "undoped_conductivity_over_relaxation_time_1e18_per_ohm_m_s": {"300 K": 0.0053, "600 K": 0.24, "900 K": 1.3}, "undoped_conductivity_over_relaxation_time_by_axis_1e18_per_ohm_m_s": {"a": {"300 K": 0.0058, "600 K": 0.26, "900 K": 1.4}, "b": {"300 K": 0.0079, "600 K": 0.37, "900 K": 2.1}, "c": {"300 K": 0.0022, "600 K": 0.095, "900 K": 0.52}}, "undoped_carriers_of_each_sign_per_cm3": {"300 K": 9100000000000000.0, "600 K": 6.1e+17, "900 K": 4.8e+18}, "fermi_level_below_the_valence_band_top_eV": {"300 K": [0.01, 0.11, 0.28, 0.49], "600 K": [-0.06, 0.06, 0.24, 0.48], "900 K": [-0.08, -0.01, 0.18, 0.46]}, "conductivity_mass_in_electron_masses": {"300 K": [0.082, 0.11, 0.16, 0.31], "600 K": [0.11, 0.13, 0.19, 0.33], "900 K": [0.17, 0.17, 0.22, 0.36]}, "seebeck_mass_in_electron_masses": {"300 K": [0.12, 0.16, 0.66, 0.88], "600 K": [0.21, 0.27, 0.67, 1.0], "900 K": [0.43, 0.46, 0.73, 1.1]}, "highest_power_factor_over_relaxation_time_1e10_W_per_m_K2_s": {"300 K": 18, "600 K": 46, "900 K": 75}, "doping_at_that_power_factor_per_cm3": {"300 K": 2e+20, "600 K": 3e+20, "900 K": 4e+20}, "seebeck_coefficient_at_that_power_factor_microvolt_per_K": {"300 K": 73, "600 K": 113, "900 K": 136}, "with_a_coefficient_of_at_least_100_microvolt_per_K": {"highest_power_factor_over_relaxation_time_1e10_W_per_m_K2_s": {"300 K": 2.3}, "doping_at_that_power_factor_per_cm3": {"300 K": 8e+18}, "seebeck_coefficient_at_that_power_factor_microvolt_per_K": {"300 K": 101}}, "gap_of_these_bands_eV": 0.27}, "structure": {"cell": {"a": 4.485, "b": 6.333, "c": 22.481}, "sites": [["Ca", "2a", 0, 0, 0], ["Sn", "4i", 0, 0, 0.2009], ["Sn", "4i", 0, 0, 0.3999], ["Te", "2d", 0.5, 0, 0.5], ["Te", "4j", 0.5, 0, 0.1003], ["Te", "4j", 0.5, 0, 0.3005]], "relaxed_in": "r²SCAN+rVV10", "starting_structure": "a calculated one from the Alexandria database"}, "ground_state": {"method": "r²SCAN+rVV10", "program": "dft", "energy_above_hull_meV_per_atom": 19, "magnetic_order": "none"}, "notes_on_the_results": {"notes": ["The undoped crystal's own electrons and holes change the coefficient by 10 μV/K or more up to 10¹⁸ per cm³ at 600 K and up to 10¹⁹ at 900 K, and the second set's often at heavier doping and lower temperature too. Those values hang on the gap, and on giving electrons and holes the same relaxation time. r²SCAN usually makes a gap too narrow. HSE06 gives these bands a gap of 0.40 eV.", "The bands have a gap of 0.27 eV, against a gap of 0.47 eV without spin–orbit coupling.", "Within 0.3 eV of their top, the valence bands have maxima at a point near k = (0, 0.44, 0.01) (2 valleys), at Γ (one valley, 0.21 eV lower) and at the zone-boundary point k = (0.5, 0.5, 0.5) (2 valleys, 0.28 eV lower). Here k is in the reciprocal axes of the conventional cell. Valleys with a barrier of under 15 meV between them count as one. Where two bands cross, the interpolation can make the crossing look like a valley.", "The sums count the calculated bands' states within 1.2 eV of the band edges, with BoltzTraP2's limit on the Fermi function's argument (fd._FD_XMAX) set to 60. For the second set, our script finds the mean squared velocity at each energy in bins of 0.005 meV, on up to eight randomly shifted k-meshes.", "BoltzTraP2 interpolated the bands from 1,936 k-points that symmetry leaves distinct, and misses further points near the edges by about 1 meV. The crystal's lattice planes lie up to 11.2 Å apart, so each k-point near a band edge was put on a line of 16 across the zone, at right angles to those planes. As a check, the sums were repeated with lines of half as many, and with a Fourier series that is smoother from one line to the next, and on a coarser mesh of the interpolated bands, each time with other random shifts. That changes the given tables of Seebeck coefficients and conductivities by 3% or less, with a coefficient's size taken as at least 86 μV/K and at most 500.", "The highest power factor is sought among the dopings of 10¹⁷ to 10²¹ per cm³ that give the coefficient the carriers' own sign, and leave the Fermi level within 0.5 eV of the gap. At 300 K its coefficient is under 100 μV/K in size, so the carriers' own conduction of heat would leave a poor thermoelectric.", "The remaining notes are on the crystal's structure and ground state.", "In r²SCAN+rVV10, a gap as narrow as this crystal's is often half the real one, or less."]}, "run_times": {"this_property": ["r²SCAN single point, 2 runs (10 atoms): 8 s (25 k-points) and 14 s (120 k-points) on 4 vCPUs (AMD EPYC).", "r²SCAN single point with band energies (10 atoms, 80 k-points, bands at 92 k-points): 14 s on 16 vCPUs (AMD EPYC).", "r²SCAN single point with band energies, 3 runs (10 atoms, 80 k-points): from 15 s (bands at 17 k-points) to 24 s (bands at 43 k-points) on 4 vCPUs (AMD EPYC), summing to 62 s.", "r²SCAN+SOC single point with band energies, 5 runs (10 atoms, 64 k-points): from 43 s (bands at 32 k-points) to 1.9 min (bands at 156 k-points) on 16 vCPUs (Intel Xeon), summing to 6.8 min.", "r²SCAN+SOC single point with band energies, 6 runs (10 atoms, 64 k-points): from 87 s to 8.6 min (both of those: bands at 230 k-points) on 16 vCPUs (Intel Xeon), summing to 27 min.", "BoltzTraP2, band interpolation and Boltzmann transport, 4 runs (10 atoms, 10 bands): from 28 s (1,234 irreducible k-points) to 64 s (1,936 irreducible k-points) on 4 vCPUs (AMD EPYC), summing to 2.9 min.", "BoltzTraP2, band interpolation and search for valleys (10 atoms, 10 bands, 563 irreducible k-points): 8 s on 4 vCPUs (AMD EPYC).", "Together these used 9.5 vCPU-hours."]}}